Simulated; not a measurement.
{"material": "amorphous C₂₈N₂₇Si₂₆B₁₉ at 2.899 g/cm³", "family": "covalent amorphous films", "design": {"base": "Si", "second": "N", "second_percent": 27, "third": "C", "third_percent": 28, "fourth": "B", "fourth_percent": 19, "packing": 98}, "nominal_atomic_percent": {"B": 19.0, "C": 28.0, "N": 27.0, "Si": 26.0}, "method": "One cell of this glass, which learned potentials quenched from the melt and DFT then relaxed. One cell's values scatter about the glass's. Springs hindered gas molecules from forming while it was hot, and where there is Si they also hinder any O from bonding to C or H. The density is an input. So fast a quench leaves far more dangling bonds than a real film has, and the composition may really crystallise or unmix. VASP then calculated the cells in r²SCAN+rVV10 at one k-point, without spin. A cell counts as relaxed if no force is over 0.15 eV/Å. A learned potential proposes how the ions follow a strain or a field, and directions in which it slides are pinned. That can leave one cell's modulus a fifth too high. The moduli are Voigt's averages, an upper bound. Neighbours are counted within 0.4 Å of the sum of their covalent radii but not across four-membered rings, and their means are over the atoms other than hydrogen. The mean bond length averages each kind of bond's median, and leaves out bonds to hydrogen. The formation energy is from the elements' crystals and molecules, whose runs had their own cutoff and k-meshes, with no correction. The electrons' responses are plain r²SCAN's. The spectrum is of independent electrons on a finer mesh, with the empty bands raised by HSE06's shift. The index is at 633 nm, from ε∞ in a finite field, with that spectrum's dispersion. A defect's absorption can pull a cell's index below √ε∞.", "check_against_measurements": {"summary": "Against measurements on deposited films, at their measured densities, this method's mean error, and its root-mean-square error in a change, were: Young's modulus 15% high and 31% (9 cases, and 4 with no value); index 31% high and 76% (10 cases, and 7 with no value); dielectric constant κ 4% low and 23% (13 cases, and 1 with no value). Over amorphous materials of all sorts, they were 1% high and 2% for 50 bond lengths, and 1% high and 13% for 53 coordination numbers. The index did no better than predicting no change. No formation energy or thermal conductivity was compared.", "properties": {"Young's modulus": {"bar": "missed, with an error in a change of 31%, against a bar of 22% and 143% for predicting no change", "least_change_taken_as_resolved": "37%"}, "dielectric constant κ": {"bar": "missed, with an error in a change of 23%, against a bar of 15% and 40% for predicting no change", "least_change_taken_as_resolved": "27%"}, "mean bond length": {"bar": "missed, with an error in a change of 2.7% among films, against a bar of 2% and 22% for predicting no change", "least_change_taken_as_resolved": "4%"}, "mean coordination number": {"bar": "missed, with an error in a change of 13% (15% among films), against a bar of 10% and 69% for predicting no change", "least_change_taken_as_resolved": "17%"}}, "failed": {"refractive index": "an error in a change of 76%, against a bar of 3.5% and 18% for predicting no change"}}, "atoms_in_the_cell": {"B": 19, "C": 28, "N": 27, "Si": 26}, "density_g_per_cm3": 2.899, "youngs_modulus_gpa": 308.738, "mean_coordination": 3.62, "mean_bond_length_angstrom": 1.704, "formation_energy_ev_per_atom": -0.329, "pressure_gpa": 0.874, "bulk_modulus_gpa": 190.39, "shear_modulus_gpa": 125.531, "failures": [], "structure_from_the_learned_potential": {"cubic_cell_side_angstrom": 9.814, "positions_angstrom": {"B": [[5.785, 7.614, 0.964], [4.447, 3.767, 3.705], [4.662, 5.484, 1.766], [3.104, 7.406, 1.379], [2.376, 5.993, 8.396], [8.165, 0.297, 5.679], [7.712, 0.983, 8.206], [4.808, 0.703, 1.955], [3.801, 1.393, 9.234], [9.754, 5.266, 4.786], [0.471, 2.959, 9.768], [6.66, 8.069, 5.397], [9.266, 8.152, 4.696], [4.257, 8.243, 5.904], [6.222, 4.305, 7.473], [6.976, 6.185, 8.737], [3.997, 3.834, 6.117], [4.226, 9.197, 9.733], [8.56, 3.739, 6.614]], "C": [[2.993, 1.598, 7.906], [3.616, 1.581, 0.942], [4.503, 7.025, 1.85], [4.607, 0.154, 8.45], [2.502, 4.231, 5.789], [3.396, 9.568, 6.181], [4.631, 2.752, 5.024], [3.867, 4.768, 0.602], [3.444, 5.307, 9.226], [4.84, 4.719, 7.026], [5.486, 4.759, 2.939], [5.75, 7.154, 8.931], [3.962, 9.776, 3.173], [9.099, 7.346, 3.36], [5.465, 9.305, 0.904], [2.745, 6.874, 7.154], [9.306, 2.446, 6.511], [8.486, 5.908, 3.81], [0.236, 3.806, 3.745], [2.804, 8.6, 0.404], [1.005, 8.603, 4.808], [8.196, 8.41, 5.782], [3.663, 0.492, 7.408], [9.749, 4.864, 6.434], [1.659, 1.795, 7.456], [0.902, 2.736, 6.846], [8.718, 1.167, 7.005], [1.227, 4.057, 6.49]], "N": [[7.095, 3.564, 6.571], [9.048, 0.884, 4.353], [7.498, 9.336, 8.355], [3.168, 3.595, 3.04], [7.425, 2.844, 3.971], [6.207, 7.725, 4.057], [0.596, 8.78, 7.894], [9.599, 8.464, 0.595], [3.742, 7.307, 4.807], [6.793, 4.708, 8.786], [1.933, 6.702, 1.945], [1.413, 3.695, 0.773], [9.334, 3.825, 9.011], [6.792, 0.767, 5.129], [9.405, 5.711, 1.259], [1.1, 6.264, 9.111], [1.243, 6.023, 4.58], [0.276, 1.402, 9.737], [1.973, 1.644, 4.548], [6.005, 1.648, 2.255], [1.084, 0.343, 2.343], [7.034, 7.007, 1.581], [5.623, 8.261, 6.386], [7.22, 1.846, 9.286], [8.311, 6.642, 8.31], [7.818, 3.647, 1.503], [8.099, 0.474, 1.883]], "Si": [[3.024, 3.291, 1.339], [3.587, 1.036, 4.712], [9.536, 5.41, 8.205], [6.386, 2.462, 5.386], [4.592, 7.987, 3.448], [2.691, 6.072, 5.467], [7.73, 3.523, 9.594], [1.203, 5.481, 0.929], [1.108, 7.234, 3.447], [5.904, 8.746, 8.062], [6.794, 6.335, 3.225], [8.932, 4.624, 2.479], [9.642, 0.29, 1.205], [0.357, 0.749, 8.106], [2.686, 0.174, 1.766], [6.763, 0.779, 0.812], [6.529, 3.32, 2.537], [9.059, 2.624, 4.58], [8.713, 7.294, 1.566], [4.454, 6.232, 7.973], [1.926, 3.337, 4.189], [0.885, 0.427, 4.046], [1.876, 8.477, 6.457], [7.431, 1.014, 3.422], [1.155, 8.058, 9.464], [8.586, 8.215, 7.568]]}}, "structure_relaxed_by_dft": {"cubic_cell_side_angstrom": 9.814, "positions_angstrom": {"B": [[5.766, 7.625, 0.953], [4.457, 3.798, 3.71], [4.674, 5.488, 1.747], [3.107, 7.417, 1.378], [2.389, 5.954, 8.394], [8.169, 0.28, 5.672], [7.714, 0.992, 8.196], [4.818, 0.678, 1.963], [3.765, 1.391, 9.244], [9.745, 5.287, 4.794], [0.472, 2.958, 9.784], [6.662, 8.053, 5.409], [9.249, 8.143, 4.688], [4.271, 8.262, 5.904], [6.192, 4.308, 7.49], [6.965, 6.203, 8.772], [3.985, 3.804, 6.124], [4.22, 9.193, 9.715], [8.533, 3.723, 6.689]], "C": [[3.014, 1.635, 7.899], [3.608, 1.579, 0.949], [4.498, 7.03, 1.837], [4.606, 0.153, 8.435], [2.498, 4.235, 5.812], [3.401, 9.58, 6.182], [4.628, 2.775, 5.016], [3.887, 4.745, 0.589], [3.447, 5.229, 9.189], [4.804, 4.712, 7.06], [5.49, 4.767, 2.93], [5.747, 7.169, 8.956], [3.971, 9.771, 3.177], [9.092, 7.345, 3.361], [5.452, 9.31, 0.897], [2.738, 6.869, 7.158], [9.288, 2.45, 6.483], [8.492, 5.91, 3.82], [0.238, 3.785, 3.726], [2.81, 8.61, 0.401], [0.984, 8.609, 4.811], [8.193, 8.397, 5.773], [3.668, 0.513, 7.397], [9.75, 4.87, 6.444], [1.653, 1.799, 7.447], [0.9, 2.714, 6.806], [8.71, 1.158, 6.981], [1.226, 4.048, 6.45]], "N": [[7.078, 3.557, 6.608], [9.045, 0.874, 4.34], [7.53, 9.343, 8.37], [3.174, 3.652, 3.038], [7.429, 2.871, 3.983], [6.217, 7.726, 4.054], [0.61, 8.771, 7.884], [9.597, 8.457, 0.595], [3.735, 7.314, 4.817], [6.785, 4.722, 8.797], [1.947, 6.72, 1.955], [1.407, 3.691, 0.806], [9.345, 3.821, 9.009], [6.787, 0.77, 5.12], [9.431, 5.722, 1.278], [1.135, 6.272, 9.132], [1.232, 6.029, 4.587], [0.272, 1.4, 9.731], [1.982, 1.639, 4.522], [6.005, 1.654, 2.262], [1.082, 0.351, 2.332], [7.029, 6.977, 1.565], [5.623, 8.228, 6.406], [7.219, 1.858, 9.274], [8.311, 6.646, 8.327], [7.834, 3.645, 1.504], [8.093, 0.473, 1.885]], "Si": [[3.035, 3.281, 1.331], [3.6, 1.026, 4.71], [9.539, 5.422, 8.232], [6.381, 2.464, 5.395], [4.595, 7.981, 3.444], [2.691, 6.081, 5.47], [7.731, 3.528, 9.59], [1.232, 5.487, 0.944], [1.113, 7.242, 3.449], [5.92, 8.761, 8.078], [6.781, 6.314, 3.237], [8.952, 4.627, 2.482], [9.637, 0.281, 1.198], [0.344, 0.747, 8.093], [2.697, 0.169, 1.769], [6.751, 0.779, 0.8], [6.538, 3.323, 2.539], [9.063, 2.615, 4.576], [8.703, 7.296, 1.57], [4.447, 6.271, 7.968], [1.92, 3.312, 4.14], [0.886, 0.422, 4.033], [1.89, 8.478, 6.451], [7.43, 1.013, 3.423], [1.162, 8.064, 9.47], [8.588, 8.208, 7.557]]}}, "run_times": ["melt and quenches on learned NEPs in LAMMPS, and an anneal on PET-MAD-S 1.6, 6 runs (100 atoms): 6,763 to 7,743 s each on 4 vCPUs (AMD EPYC).", "r²SCAN+rVV10 relaxation in VASP, 6 runs (100 atoms): 355 to 1,908 s each on 16 vCPUs (AMD EPYC, Intel Xeon).", "r²SCAN response to a field in VASP, 3 runs (100 atoms): 515 to 1,527 s each on 16 vCPUs (AMD EPYC, Intel Xeon).", "r²SCAN+rVV10 force constants in VASP, 2 runs (100 atoms): 612 to 2,562 s each on 16 vCPUs (AMD EPYC).", "r²SCAN+rVV10 elastic constants in VASP, 5 runs (100 atoms): 441 to 1,913 s each on 16 vCPUs (AMD EPYC, Intel Xeon).", "HSE06 levels in VASP, 4 runs (100 atoms): 92 to 521 s each on 16 vCPUs (AMD EPYC).", "r²SCAN optical spectrum in VASP, 4 runs (100 atoms): 211 to 858 s each on 16 vCPUs (AMD EPYC, Intel Xeon).", "r²SCAN+rVV10 force constants in VASP, with no result: 537 s on 16 vCPUs (AMD EPYC).", "r²SCAN response to a field in VASP, with no result: 67 s on 16 vCPUs (AMD EPYC)."]}